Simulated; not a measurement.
{"formula": "SrAg2Sn2", "space_group": "I4/mmm", "property": "phonon-limited electrical resistivity", "method": {"name": "An attempt at harmonic phonons and their coupling to the electrons by linear response in PBEsol, with spin–orbit coupling", "program": "dft", "known_error": "In our tests on 16 heavy metals it gave 0.6 to 1.3 times the measured resistivities, and typically 0.85 times."}, "notes": ["The second relaxation has no spin–orbit coupling.", "It's in PBEsol since we don't run r²SCAN's linear response with spin–orbit coupling."], "structure": {"cell": {"a": 4.697, "c": 11.631}, "sites": [["Sr", "2a", 0, 0, 0], ["Ag", "4d", 0, 0.5, 0.25], ["Sn", "4e", 0, 0, 0.3787]], "relaxed_in": "r²SCAN", "starting_structure": "a measured one from the Crystallography Open Database"}, "values": {"resistivity_300K_microohm_cm": null}, "ground_state": {"method": "r²SCAN", "program": "dft", "energy_above_hull_meV_per_atom": 0, "magnetic_order": "none"}, "notes_on_the_results": {"notes": ["No value is given. In PBEsol it has an imaginary harmonic phonon, of 1.3i meV at Γ, which is small enough to be an error of the meshes or the functional. Over the two modes of that frequency, Ag has 57% of the atoms' mean square displacement and Sn 43%. That displacement is 100% in the plane of a and b. Of the mean square motion between Ag and its nearest neighbours (Sn), nearly all is across the bonds. The interpolated phonons have a larger imaginary one, of 2.4i meV, which may be a real instability or the interpolation's fault. There were 3 runs, in which the phonons' mesh, the k-points and the Fermi surface's mesh stood for supercells of the following widths. At 11, 34 and 91 Å, a calculated phonon was imaginary, at 1.8i meV. At 13, 39 and 105 Å, a calculated phonon was imaginary, at 1.5i meV. At 17, 35 and 105 Å, a calculated phonon was imaginary, at 1.3i meV. No larger mesh was tried, by our limits on a calculation's memory and time. For the linear response, the crystal was first relaxed again in PBEsol, where its volume is 3.1% smaller."]}, "run_times": {"this_property": ["PBEsol single point, 2 runs (5 atoms): 4 s (75 k-points) and 7 s (864 k-points) on 4 vCPUs (AMD EPYC).", "PBEsol relaxation (5 atoms, 288 k-points, 5 steps): 9 s on 4 vCPUs (AMD EPYC).", "PBEsol+SOC DFPT electron–phonon coupling with its ground state, Boltzmann resistivity and Eliashberg equations, completed despite an imaginary phonon, 3 runs (5 atoms): from 40 min (256 k-points, 32-point q-mesh, 6,912-point fine k- and q-mesh) to 86 min (432 k-points, 16-point q-mesh, 8,192-point fine k- and q-mesh) on 60 vCPUs (Intel Xeon), summing to 3.5 h.", "Together these used 212 vCPU-hours."]}}